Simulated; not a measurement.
{"formula": "Sc5Rh4Pd", "space_group": "P4/mmm", "property": "relaxed structure and formation energy", "method": {"name": "r²SCAN", "program": "dft", "known_error": "On alloys and other crystals with few anions or none in our tests, it missed measured formation enthalpies by 0.05 eV per atom and volumes by 1.5% on average. Its competing phases and elements may have used any of our builds. Put on one zero, their energies agreed within 0.13 meV per atom in nine of ten, but about one magnetic run in fifty ended in another state."}, "notes": ["A learned potential took the relaxation's first steps, and DFT finished it. No distortion of lower symmetry was looked for, except any that an order of spins or orbitals brings, so the crystal may be unstable against one.", "The hull is built from a list of measured and predicted phases of these elements, in the same method. Most of those were relaxed by a learned potential and then loosely by DFT, which in a few left the potential's cell as it was.", "In our tests the cohesive energies of 22 transition metals missed by 0.4 eV per atom on average, and a compound carries its elements' errors in proportion.", "The states at the Fermi level are averaged over about 0.1 eV.", "A label such as Sc1 counts that element's sites, in the structure's order.", "The formation energy is relative to hcp Sc (ferromagnetic in r²SCAN, unlike the real metal; the moments lower that metal by about 40 meV per Sc atom), fcc Rh and fcc Pd (ferromagnetic in r²SCAN, unlike the real metal; the moments lower that metal by about 10 meV per Pd atom).", "Our list of phases has no other structure of this formula, so none was compared."], "structure": {"cell": {"a": 3.212, "c": 16.289}, "sites": [["Sc", "1a", 0, 0, 0], ["Sc", "2g", 0, 0, 0.198], ["Sc", "2g", 0, 0, 0.3961], ["Rh", "2h", 0.5, 0.5, 0.0993], ["Rh", "2h", 0.5, 0.5, 0.2985], ["Pd", "1d", 0.5, 0.5, 0.5]], "relaxed_in": "r²SCAN", "before_relaxation": {"source": "a calculated one from the Open Quantum Materials Database", "space_group": "P4/mmm", "cell": {"a": 3.203, "c": 16.707}, "sites": [["Sc", "1a", 0, 0, 0], ["Sc", "2g", 0, 0, 0.1972], ["Sc", "2g", 0, 0, 0.3944], ["Rh", "2h", 0.5, 0.5, 0.0991], ["Rh", "2h", 0.5, 0.5, 0.2979], ["Pd", "1d", 0.5, 0.5, 0.5]]}}, "values": {"formation_energy_eV_per_atom": -1.035, "energy_above_hull_meV_per_atom": 6, "cohesive_energy_eV_per_atom": 5.63, "band_gap_eV": 0.0, "states_at_fermi_level_per_eV_per_atom": 0.43, "unenhanced_sommerfeld_coefficient_mJ_per_K2_per_mol_of_atoms": 1.02, "density_g_per_cm3": 7.34, "volume_Å3_per_atom": 16.8, "magnetic_order": "none", "dimensions_of_bonding": 3, "is_polar": false, "nearest_neighbours_Å": {"Sc–Rh": 2.77, "Sc–Pd": 2.83}, "neighbours": {"Sc1": "8 Rh at 2.79 Å and 6 Sc (4 at 3.21 and 2 at 3.22 Å)", "Sc2": "8 Rh (4 at 2.78 and 4 at 2.80 Å) and 6 Sc (4 at 3.21, 1 at 3.22 and 1 at 3.23 Å)", "Sc3": "4 Rh at 2.77 Å, 4 Pd at 2.83 Å and 6 Sc (4 at 3.21, 1 at 3.23 and 1 at 3.39 Å)", "Rh1": "8 Sc (4 at 2.78 and 4 at 2.79 Å) and 6 Rh (4 at 3.21, 1 at 3.24 and 1 at 3.25 Å)", "Rh2": "8 Sc (4 at 2.77 and 4 at 2.80 Å), 5 Rh (4 at 3.21 and 1 at 3.25 Å) and 1 Pd at 3.28 Å", "Pd": "8 Sc at 2.83 Å, 4 Pd at 3.21 Å and 2 Rh at 3.28 Å"}, "lowest_mixture_of_other_formulas": [{"formula": "ScRh", "space_group": "Pm-3m", "share_of_atoms": 0.8, "formation_energy_eV_per_atom": -1.075, "structure_is_from": "the Materials Project"}, {"formula": "ScPd", "space_group": "Pm-3m", "share_of_atoms": 0.2, "formation_energy_eV_per_atom": -0.908, "structure_is_from": "the Materials Project"}], "energy_above_that_mixture_meV_per_atom": 6}, "notes_on_the_results": {"notes": ["The relaxed crystal is itself among the listed phases, one from OQMD.", "No lower state came from starting with parallel or opposed spins."]}, "run_times": {"relaxation_and_ground_state": ["The learned potential PET-MAD, first guess at the structure, which DFT may not use (10 atoms): 14 s on 4 vCPUs (AMD EPYC).", "r²SCAN single point, 7 runs (10 atoms): from 12 s (256 k-points, light settings) to 34 s (256 k-points, spin-polarised, light settings) on 4 vCPUs (AMD EPYC), summing to 2.4 min.", "r²SCAN single point, 5 runs (20 atoms, 128 k-points, spin-polarised, light settings): 9 to 58 s each on 16 vCPUs, summing to 1.9 min.", "r²SCAN relaxation, 2 runs (10 atoms): 11 s (256 k-points, 7 steps) and 14 s (484 k-points, 6 steps) on 16 vCPUs (AMD EPYC).", "r²SCAN single point with band energies (10 atoms, 288 k-points, bands at 145 k-points): 9 s on 16 vCPUs (AMD EPYC).", "Together these used 49 vCPU-minutes."]}}